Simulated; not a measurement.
{"formula": "PbAmI4", "space_group": "C2/m", "property": "Bader charges", "method": {"name": "r²SCAN+rVV10, with Bader's analysis of the density", "program": "our DFT code", "known_error": "In our tests on over 100 crystals, our DFT code's and VASP's mean charges of an element differed by 0.01 e in the median, and by about 0.3 e at most, in perchlorates, where our DFT code's match a calculation with all the electrons."}, "notes": ["Sites are numbered by element in the order of the structure's list, and are given only where an element's atoms differ by 0.05 e or more.", "A Bader charge is not an oxidation state: in a salt it's usually smaller, and in an alloy it also counts how the atoms share the space.", "Our own script averages the atoms' charges, and gives any maximum of the density on a bond between two like atoms of a non-metal or metalloid to those atoms.", "The values leave out spin–orbit coupling.", "The remaining notes are on the crystal's structure and ground state.", "Nearly all the compounds of Am from which the hull is built are copies of like elements' compounds, so a missing competing phase is likelier than usual.", "A partly filled 5f shell has several states in r²SCAN, and a calculation can end in one that is up to 0.1 eV per atom above the lowest, with another gap and another ranking of the magnetic orders. In our tests against measurement, r²SCAN bound trivalent americium too weakly, by about 0.8 eV for each Am atom, and tetravalent by 0.4. So it can make americium divalent where it really isn't.", "The ground state's moments on americium are the spins alone, without the orbital moments that spin–orbit coupling brings. In trivalent americium, the usual kind, the orbital moment cancels the spin, so americium may really have no moment.", "r²SCAN puts the filled 5f levels of americium too high and the empty ones too low, so the real gap may be much wider than r²SCAN's, as it was by 1.5 to 2 eV in our tests of three dioxides.", "With spin–orbit coupling a gap in r²SCAN+rVV10 is usually too narrow, so it needn't be nearer the real one than the gap without.", "r²SCAN+rVV10 can choose the wrong magnetic order, or give one to a crystal that really has none."], "caution": "The crystal's structure or ground state is in some doubt; see the notes after the results.", "values": {"mean_charges_e": {"Pb": 0.99, "Am": 1.4, "I": -0.6}, "charges_of_unlike_sites_e": {"I1": -0.63, "I2": -0.56}, "mean_basin_volumes_Å3": {"Pb": 26.8, "Am": 25.2, "I": 50.4}}, "structure": {"cell": {"a": 16.114, "b": 4.571, "c": 7.96, "beta": 119.44}, "sites": [["Pb", "2a", 0, 0, 0], ["Am", "2d", 0, 0.5, 0.5], ["I", "4i", 0.1317, 0, 0.7973], ["I", "4i", 0.3674, 0, 0.6994]], "relaxed_in": "r²SCAN+rVV10", "starting_structure": "a guess, made by putting other elements into another crystal's structure, with its cell estimated from like compounds, by learned potentials and a fit to DFT's volumes"}, "ground_state": {"method": "r²SCAN+rVV10", "program": "our DFT code", "energy_above_hull_meV_per_atom": 7, "magnetic_order": "antiferromagnetic", "kind_of_order_is_decided_in_this_method": false}, "notes_on_the_results": {"notes": ["The remaining notes are on the crystal's structure and ground state.", "The magnetic order is undecided, since the lowest states are too close to rank with confidence."]}, "run_times": {"this_property": ["Our DFT code, r²SCAN+rVV10 single point with Bader charges (12 atoms, 100 k-points, spin-polarised): 55 s on 16 vCPUs (Intel Xeon)."]}}